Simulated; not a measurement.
{"formula": "Li4Y5Tl4", "space_group": "I4/m", "property": "Bader charges", "method": {"name": "r²SCAN, with Bader's analysis of the density", "program": "our DFT code", "known_error": "In our tests on over 100 crystals, our DFT code's and VASP's mean charges of an element differed by 0.01 e in the median, and by about 0.3 e at most, in perchlorates, where our DFT code's match a calculation with all the electrons."}, "notes": ["Sites are numbered by element in the order of the structure's list, and are given only where an element's atoms differ by 0.05 e or more.", "A Bader charge is not an oxidation state: in a salt it's usually smaller, and in an alloy it also counts how the atoms share the space.", "Our own script averages the atoms' charges, and gives any maximum of the density on a bond between two like atoms of a non-metal or metalloid to those atoms.", "Electrons between the atoms, as in an electride, count as an atom's unless the density has a maximum there.", "The values leave out spin–orbit coupling.", "The remaining notes are on the crystal's structure and ground state.", "r²SCAN can give a metal moments that are too large, or that the real one lacks, and can choose the wrong order."], "values": {"mean_charges_e": {"Li": 0.84, "Y": 1.41, "Tl": -2.6}, "charges_of_unlike_sites_e": {"Y1": 0.99, "Y2": 1.51}, "mean_basin_volumes_Å3": {"Li": 4.2, "Y": 20.9, "Tl": 51.5}}, "structure": {"cell": {"a": 12.833, "c": 3.976}, "sites": [["Li", "8h", 0.0957, 0.4193, 0], ["Y", "2a", 0, 0, 0], ["Y", "8h", 0.2874, 0.6264, 0], ["Tl", "8h", 0.0651, 0.7499, 0]], "relaxed_in": "r²SCAN", "starting_structure": "a calculated one from the Alexandria database"}, "ground_state": {"method": "r²SCAN", "program": "our DFT code", "energy_above_hull_meV_per_atom": 9, "magnetic_order": "ferromagnetic"}, "run_times": {"this_property": ["Our DFT code, r²SCAN single point with Bader charges (13 atoms, 320 k-points, spin-polarised): 26 s on 16 vCPUs (AMD EPYC)."]}}